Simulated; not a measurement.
{"fragment": "SiHCl2", "formula": "SiHCl2", "covered_by": "Br*, 12 in the cell, or 7.9 a nm²", "face": "TaSi₂(10-12)", "about": "Part of a network of reactions for the thermal atomic layer deposition of TaSi2 on itself. The slab was cut from the crystal at rev-vdW-DF2's lattice (a = 4.800, c = 6.586 Å), and is 7.6 Å thick, with its lowest 52% of atoms held and Si outermost. In rev-vdW-DF2 it had the lowest surface energy of 24 endings of 6 low-index faces that aren't polar, each in its smallest cell, at chemical potentials midway between those of the film's equilibria with its two neighbouring solids. In rev-vdW-DF2's tests of this slab with Cl, CO and an adatom, a finer k-mesh than the energies' moved an energy of adsorption by up to 0.009 eV (0.6%), a wider cell (where the site was the same) by 0.01 eV (0.7%), and more held layers by 0.06 eV (3.8%), where the percentages are of those energies' mean size.", "method": "Plane-wave PAW DFT in our DFT code. rev-vdW-DF2 made the structures and vibrations, from starts that learned potentials proposed, and r²SCAN+rVV10, optB88-vdW and RPBE are single points on those structures. optB88-vdW is close kin to rev-vdW-DF2, so their agreement shows little. RPBE has no dispersion, so it binds large fragments too weakly, to the slab and to each other. A star marks what is adsorbed. Energies are electronic, with no zero-point energy unless they say so. PET-MAD ran with D3 dispersion. The slab is Ta27Si60, with its lowest 45 atoms held, in a cell of 1.53 nm² by 25 Å, with a dipole correction. Its k-mesh is 2×2 shifted for structures and 3×3 shifted for energies, which are extrapolated from a Gaussian smearing of 0.2 eV. Each energy had a search for lower electronic states. rev-vdW-DF2's also tested for a magnet, and the other methods have spin only where it found one. In a bond or a structure the slab's atoms are marked (s) and the layer's (l), and z is from the slab's highest atom under the layer alone. Atoms count as bonded within 1.22 times the sum of their covalent radii plus 0.1 Å, and hollows of different stacking aren't told apart. Wavenumbers are with the slab held still, so by the reduced mass the stretch of a bond to one of its atoms is too low, by up to about half where that atom is much the lighter. The layer is held still too, so the stretch of a heavy atom's bond to one of its light atoms can be several times too low. The layer's copies are spectators, and whatever the equation names is added to them. Every structure has that same count, which stay whole on the slab but are arranged anew, and its energy is taken against the layer alone, as its own search arranged it, which needn't be the lowest way. What is added can squeeze the spectators into the rest of a small cell, which can cost more than on a wide face at this coverage. Only a metal atom that is added, bare or in a complex, may bond to spectators, and not if one of its ligands is their like. Any other bond to one counts as another species, and so as another step. Whether such a layer would form, or last at a process's temperature, isn't tested here.", "the_layer_alone_in_rev-vdW-DF2": {"copies_by_their_bonds": {"Br to 1 Si and 1 Ta": 6, "Br to 1 Si": 5, "Br to 1 Ta": 1}, "it_rebuilds_the_face": "It moves atoms of the slab by up to about 1.4 Å."}, "known_errors": ["Against 9 binding energies of H, O and small molecules on Ru, Rh and Ir, derived from measurements, the mean absolute error was 0.33 eV (29% of the mean size) in rev-vdW-DF2, 0.49 (43%) in r²SCAN+rVV10, 0.33 (29%) in optB88-vdW and 0.29 (25%) in RPBE. In rev-vdW-DF2, all of them were too strong. RPBE's error is mostly that of NH₃ and two alkanes, which it binds too weakly or not at all. In rev-vdW-DF2, 7 differences between them of over 0.2 eV (0.61 on average) were 25% off, and 100% had the right sign. So rev-vdW-DF2 missed our pass mark (0.2 eV and 25%, with differences under 50% off and 85% right in sign). Trends between faces are barely tested. No measured case had a halogen, a precursor or a large ligand, or was on Mo or a compound.", "That check is of clean faces. Among spectators only two values were checked, water's binding among O on Ru and CO's barrier to burning among O on Rh (with 0.44 of a layer, against the measured 0.5), and the mean absolute error was 0.18 eV (20% of the mean size) in rev-vdW-DF2, 0.33 (37%) in r²SCAN+rVV10, 0.18 (21%) in optB88-vdW and 0.27 (30%) in RPBE. These are too few for a pass.", "A lower arrangement may exist. A fragment that is no step's reactant has seldom had such a start.", "Of 161 random states and tops on covered faces, a search twice as long from another seed found one lower by over 0.1 eV for 29 (18%), by 1.12 eV at most, and only a higher one for 25. It found one for 1 of the 2 that had none.", "In 14 random cases with no spin in the narrower cells, VASP's r²SCAN+rVV10 gave the saddles' heights over their two ends within 0.008 eV of this program's on average (1.0% of their mean size), and 0.04 eV at worst."], "search": "The learned potential PET-MAD relaxed 118 starts, and then 64 changes to the lowest. Some were set aside, as one of the slab's atoms left its site (21 starts); a spectator rose out of contact with the slab (17 starts); it bonded to a spectator (7 starts); it broke up (3 starts). Another learned potential relaxed the lowest again. DFT relaxed 2 of the proposed structures.", "reaction": "2 HCl(g) + SiH4(g) → SiHCl2* + 2.5 H2(g)", "its_energy_eV": {"covered": {"rev-vdW-DF2": -1.15, "r²SCAN+rVV10": -1.22, "optB88-vdW": -1.31, "RPBE": 0.29, "range": "1.60 eV, 161% of their mean size (0.16 eV without RPBE)", "signs": "differ, but only by RPBE's"}, "clean": {"rev-vdW-DF2": -2.46, "r²SCAN+rVV10": -2.57, "optB88-vdW": -2.48, "RPBE": -1.51}}, "rise_from_the_clean_face_eV": {"rev-vdW-DF2": 1.31, "r²SCAN+rVV10": 1.35, "optB88-vdW": 1.17, "RPBE": 1.8, "range": "0.63 eV, 45% of their mean size (0.18 eV without RPBE)", "signs": "agree"}, "in_rev-vdW-DF2": {"bonded": "Si to 1 Si", "bonded_on_the_clean_face": "Si to 1 Si and 1 Ta; H to 1 Ta", "bonds_to_the_slab_Å": {"Si2–Si(s)": [2.42]}, "own_bonds_Å": {"Cl1–Si2": 2.07, "Si2–H3": 1.48, "Si2–Cl4": 2.08}, "bader_charge_e": -0.07, "bader_charges_e": {"Cl1": -0.74, "Si2": 2.02, "H3": -0.62, "Cl4": -0.72}, "work_function_eV": {"the_layer_alone": 5.26, "with_it": 5.27}, "wavenumbers_cm-1": "67 76 88 110 125 206 265 485 510 708 754 2198", "to_the_nearest_spectators_Å": ["H3–Br(l) 2.85", "Cl4–Br(l) 3.26", "Si2–Br(l) 3.30"], "structure_Å": "Cl1 0.00 0.00 2.75; Si2 -1.05 1.71 2.24; H3 -0.24 2.89 2.60; Cl4 -2.61 1.63 3.63; Si(s) -1.45 1.40 -0.13; Br(l) 1.66 4.98 2.17; Br(l) -4.71 1.56 1.15; Br(l) -2.88 4.40 1.67"}, "doubts": ["Some of these results are doubtful; see the notes after them."], "notes_on_the_results": {"doubts": ["SiHCl2*, with the layer, moves an atom of the slab by about 1.96 Å, so it doesn't simply lie on the face as that was cut.", "In rev-vdW-DF2 1 of 5 starts of SiHCl2* on the clean face didn't stay as they were. The lowest of those became SiCl* + Cl* + H*, 0.55 eV below the given state, which may be short-lived."]}, "run_times": ["a search for a fragment's layers with the learned potential PET-MAD (109 atoms): 3,110 s on 16 vCPUs (AMD EPYC).", "anneals by molecular dynamics, and relaxations with a learned potential, and not DFT (99 atoms): 97 s on one shared H100.", "relaxations with a learned potential, and not DFT, 2 runs (99 to 103 atoms): 2 s each on one shared H100.", "rev-vdW-DF2 relaxation of a slab in our DFT code, 7 runs (99 to 103 atoms): 93 to 262 s each on 16 vCPUs (AMD EPYC, Intel Xeon).", "rev-vdW-DF2 single point on a slab in our DFT code, with a search for lower electronic states, 3 runs (99 to 103 atoms): 60 to 465 s each on 16 vCPUs (AMD EPYC, Intel Xeon).", "a search for a fragment's poses with the learned potential PET-MAD (91 atoms): 529 s on 16 vCPUs (AMD EPYC).", "a search for a fragment's poses among spectators with the learned potential PET-MAD (103 atoms): 567 s on 16 vCPUs (Intel Xeon).", "r²SCAN+rVV10 single point on a slab in our DFT code, with a search for lower electronic states, 2 runs (99 to 103 atoms): 281 to 607 s each on 16 vCPUs (AMD EPYC, Intel Xeon).", "optB88-vdW single point on a slab in our DFT code, with a search for lower electronic states, 2 runs (99 to 103 atoms): 100 to 125 s each on 16 vCPUs (AMD EPYC, Intel Xeon).", "RPBE single point on a slab in our DFT code, with a search for lower electronic states, 2 runs (99 to 103 atoms): 75 to 198 s each on 16 vCPUs (AMD EPYC, Intel Xeon).", "rev-vdW-DF2 force constants of an adsorbate by finite differences in our DFT code (103 atoms): 1,337 s on 16 vCPUs (Intel Xeon)."]}